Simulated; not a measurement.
{"formula": "LiCaInN2", "space_group": "P2_1/c", "property": "band gap", "method": {"name": "HSE06, without phonons or spin–orbit coupling, but for the values that name the coupling", "program": "dft", "known_error": "In our tests on 150 semiconductors to which it gave 1 to 4 eV, HSE06 missed the measured gap by 0.3 eV on average, and was up to about 1 eV too narrow in ionic ones."}, "structure": {"cell": {"a": 6.116, "b": 7.158, "c": 6.159, "beta": 90.2}, "sites": [["Li", "4e", 0.1632, 0.1027, 0.414], ["Ca", "4e", 0.4756, 0.1298, 0.748], ["In", "4e", 0.1249, 0.6459, 0.4087], ["N", "4e", 0.2366, 0.1201, 0.0783], ["N", "4e", 0.2678, 0.6242, 0.0844]], "relaxed_in": "r²SCAN", "starting_structure": "a calculated one from the Open Quantum Materials Database"}, "values": {"band_gap_eV": 2.06, "gap_type": "direct", "valence_top_at": "Γ", "conduction_bottom_at": "Γ", "least_direct_gap_eV": 2.06, "band_gap_with_spin_orbit_eV": 2.06}, "ground_state": {"method": "r²SCAN", "program": "dft", "energy_above_hull_meV_per_atom": 1, "band_gap_eV": 1.44, "magnetic_order": "none"}, "notes_on_the_results": {"notes": ["Spin–orbit coupling doesn't change the gap in r²SCAN on this structure, and so is taken not to change HSE06's."]}, "run_times": {"this_property": ["HSE06 single point with band energies (20 atoms, 60 k-points, bands at 1 k-point): 43 s on 16 vCPUs (Intel Xeon).", "r²SCAN+SOC single point with band energies (20 atoms, 36 k-points, with a search for the band edges over many further k-points): 37 s on 16 vCPUs (Intel Xeon).", "Together these used 21 vCPU-minutes.", "Of these, the runs added for a study of the band edges with spin–orbit coupling (methods run: r²SCAN+SOC) used 9.9 vCPU-minutes.", "A calculation may also rest on runs that weren't added for it."]}}